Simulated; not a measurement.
{"formula": "SrZrN2", "space_group": "P4/nmm", "property": "infrared spectrum", "method": {"name": "r²SCAN, from the harmonic vibrations at Γ and the Born charges", "program": "dft", "known_error": "In our tests of r²SCAN on 200 measured infrared and Raman lines of 41 crystals, half of the frequencies were within 1.6% and nine in ten within 7%, soft ones worst, but no intensity was compared with a measurement."}, "notes": ["By symmetry, the optical modes are 3A1g + B1g + 4Eg, seen in Raman spectra alone; and 3A2u + 3Eu, seen in infrared spectra alone.", "Only a few kinds of bond are examined in naming a mode's motion, so it may also stretch others.", "The lines are at their harmonic, transverse frequencies. Stability away from Γ wasn't calculated. Intensities are areas, averaged over directions and for a mole of the formula as it's written. A relative one has the largest as 100, and is null where symmetry forbids the line. Brackets give the direction of the field that is absorbed. Only the main shares of the kinetic energy are given.", "The remaining notes are on the crystal's structure and ground state.", "The gap in r²SCAN is typically 20 to 30% too narrow, by our tests."], "values": {"infrared_active_lines": 6, "strongest_line_cm-1": 446, "its_intensity_km_per_mol": 3488, "total_intensity_km_per_mol": 6035, "highest_polar_longitudinal_frequency_cm-1": 769, "lines": [{"frequency_cm-1": 80, "symmetry": "Eu (⊥ c)", "relative_intensity": 8, "raman_active": false, "kinetic_energy": "Sr 57%, Zr 29%"}, {"frequency_cm-1": 97, "symmetry": "Eg", "relative_intensity": null, "raman_active": true, "kinetic_energy": "Sr 97%"}, {"frequency_cm-1": 154, "symmetry": "A2u (∥ c)", "relative_intensity": 5, "raman_active": false, "kinetic_energy": "Sr 56%, Zr 28%, N 16%"}, {"frequency_cm-1": 165, "symmetry": "A1g", "relative_intensity": null, "raman_active": true, "kinetic_energy": "Sr 100%"}, {"frequency_cm-1": 176, "symmetry": "Eg", "relative_intensity": null, "raman_active": true, "kinetic_energy": "N 65%, Zr 33%"}, {"frequency_cm-1": 195, "symmetry": "Eu (⊥ c)", "relative_intensity": 8, "raman_active": false, "kinetic_energy": "N 90%"}, {"frequency_cm-1": 252, "symmetry": "A1g", "relative_intensity": null, "raman_active": true, "kinetic_energy": "Zr 90%"}, {"frequency_cm-1": 274, "symmetry": "Eg", "relative_intensity": null, "raman_active": true, "kinetic_energy": "Zr 65%, N 33%"}, {"frequency_cm-1": 328, "symmetry": "B1g", "relative_intensity": null, "raman_active": true, "kinetic_energy": "N 100%"}, {"frequency_cm-1": 446, "symmetry": "Eu (⊥ c)", "relative_intensity": 100, "raman_active": false, "kinetic_energy": "N 83%, Zr 17%", "motion": "stretches Zr–N"}, {"frequency_cm-1": 508, "symmetry": "A2u (∥ c)", "relative_intensity": 15, "raman_active": false, "kinetic_energy": "N 75%, Zr 24%", "motion": "stretches Zr–N"}, {"frequency_cm-1": 629, "symmetry": "Eg", "relative_intensity": null, "raman_active": true, "kinetic_energy": "N 99%", "motion": "stretches Zr–N"}, {"frequency_cm-1": 633, "symmetry": "A2u (∥ c)", "relative_intensity": 37, "raman_active": false, "kinetic_energy": "N 96%", "motion": "stretches Zr–N"}, {"frequency_cm-1": 738, "symmetry": "A1g", "relative_intensity": null, "raman_active": true, "kinetic_energy": "N 90%", "motion": "stretches Zr–N"}]}, "structure": {"origin_choice": 2, "cell": {"a": 4.056, "c": 8.275}, "sites": [["Sr", "2c", 0.25, 0.25, 0.3579], ["Zr", "2c", 0.25, 0.25, 0.9052], ["N", "2a", 0.75, 0.25, 0], ["N", "2c", 0.25, 0.25, 0.6626]], "relaxed_in": "r²SCAN", "starting_structure": "a calculated one from the Materials Project"}, "ground_state": {"method": "r²SCAN", "program": "dft", "energy_above_hull_meV_per_atom": 0, "magnetic_order": "none"}, "notes_on_the_results": {"notes": ["The Born charges, as means over directions and each element's atoms, are 2.53 for Sr, 4.12 for Zr and −3.32 for N. A line's dipole needn't follow from the mean Born charges, since their principal values run from −4.69 to −1.78 for N."]}, "run_times": {"this_property": ["r²SCAN DFPT Γ-point phonons, permittivity and Born charges with their ground state (8 atoms, 100 k-points, further k-points of its own for the field's response): 29 s on 16 vCPUs (Intel Xeon)."]}}